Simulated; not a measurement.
{"formula": "MgF2", "space_group": "P4_2/mnm", "property": "a dopant's or impurity's charge states, levels and formation energy", "of": {"defect": "Ge on Mg's site"}, "series": ["Guests on Mg's site in MgF2 (P4_2/mnm)", "Ge on Mg's site in different crystals"], "results": {"r²SCAN": {"method": {"name": "r²SCAN supercell at one k-point, searched from several starting structures in PBEsol, corrected for its size, and set against HSE06's band edges, with the energies of the states that are stable or nearly so from a larger supercell of 192 atoms", "program": "VASP 6.6.1 for the supercells and the alignment of the band edges, and our DFT code for the host's permittivities, gap in HSE06 and competing phases, with our own scripts for the search, the relaxations and the size correction", "known_error": "As it's run here, against 16 measured levels of s and p elements on a site (12 in Si or Ge), this method was 0.09 eV off on average, or 7% of the gap (34% at worst), where guessing mid-gap is 31% off. That passed our mark. It gave no value for 2 more. The tests of the method as it's run here weren't blind: the calculation, and our rules for which values count, were refined after results on those cases had been seen, though nothing was fitted to them. Formation energies were checked only for 8 interstitial 3d metals in Si, and were 0.43 eV (16%) from measured ones on average, and mostly too low.", "formation_energies": "They are VASP's, all raised by 0.03 eV, which is our DFT code's difference from it on single points at a charge of 0, each with its own elements. That is because VASP's PAW files here are lighter. At a charge of +2 the shifted energy still lies about 0.38 eV above our DFT code's."}, "values": {"host_band_gap_in_HSE06_eV": 9.47, "stable_charges": [2, 0, -1], "transition_levels": [{"charges": "+2/0", "above_valence_band_eV": 4.32, "below_conduction_band_eV": 5.15}, {"charges": "0/-1", "above_valence_band_eV": 8.86, "below_conduction_band_eV": 0.61}], "formation_energy_with_fermi_level_at_valence_band_top_eV": {"+2": -7.1, "+1": -2.57, "0": 1.53, "-1": 10.39, "-2": 20.09}, "formation_energy_with_fermi_level_in_mid_gap_eV": 1.53, "growth_for_these_energies": {"favours_the_defect": "most", "chemical_potentials_from_elements_at_0_K_eV": {"Ge": 0.0, "Mg": -4.7}, "in_equilibrium_with": ["elemental Ge", "solid MgGeF₆ (structure by analogy)"]}, "unpaired_electrons": {"+2": 0, "0": 0, "-1": 1}}, "bader_charges": {"method": "Bader's partition of r²SCAN's density in our DFT code, on VASP's structures and spins, in units of e. They are usually much smaller than formal charges.", "by_the_cell's_charge": {"+2": {"guest": 2.84, "atom_that_it_replaces": 1.8, "nearest_neighbours": [{"element": "F", "count": 6, "mean_charge": -0.78, "in_the_perfect_crystal": -0.9}]}, "0": {"guest": 1.59, "atom_that_it_replaces": 1.8, "nearest_neighbours": [{"element": "F", "count": 6, "mean_charge": -0.86, "in_the_perfect_crystal": -0.9}]}, "−1": {"guest": 0.9, "atom_that_it_replaces": 1.8, "nearest_neighbours": [{"element": "F", "count": 6, "mean_charge": -0.89, "in_the_perfect_crystal": -0.9}]}}}, "second_code": {"method": "Our DFT code repeated the stable states in r²SCAN as single points on VASP's structures and spins, with its own PAW files and its own energies of the elements. It then searched each for a lower electronic state, with the spin free and the atoms held. The structures, the band edges, any change in a larger supercell and any hydrogen-like estimate are taken from the first calculation, so those aren't checked.", "levels_above_valence_band": {"(+2/0)": {"VASP_eV": 4.32, "dft_eV": 4.5, "difference_as_percent_of_the_gap": 2.0}, "(0/−1)": {"VASP_eV": 8.86, "dft_eV": 8.85, "difference_as_percent_of_the_gap": -0.1}}, "formation_energy_from_the_elements_in_mid_gap": {"VASP_eV": 6.2, "dft_eV": 6.24, "difference_as_percent": 0.5}, "search_by_charge": {"+2": "It found no state more than 0.05 eV lower.", "0": "It found no state more than 0.05 eV lower.", "−1": "It found no state more than 0.05 eV lower."}}, "g0w0": {"method": "Our DFT code ran G₀W₀ from r²SCAN, without spin–orbit coupling, on the host's own cell, with a k-mesh of 5×3×3, and on the defect's closed shells, with the supercell's 78 sites and one k-point. A closed shell's quasiparticle gives the level with the atoms held, and our own code corrects that for the cell's size, taking its charge as a point. VASP's energy of the relaxation that follows is added where an electron leaves, and subtracted where one arrives. A level that takes several electrons at once is the mean of its steps. These levels weren't converged in the cell's size or checked against measurements, and a d or f level can depend strongly on the functional from which G₀W₀ starts.", "host's_gap_eV": 12.54, "levels": {"(+2/0)": {"r²SCAN's_level_as_percent_of_HSE06's_gap": 46, "G₀W₀'s_level_above_its_valence_band_eV": 6.16, "as_percent_of_its_gap": 49, "steps": [{"from_charge": 2, "to_charge": 1, "change_in_a_larger_supercell_eV": -0.11}, {"from_charge": 0, "to_charge": 1, "change_in_a_larger_supercell_eV": -0.05}]}, "(0/−1)": {"r²SCAN's_level_as_percent_of_HSE06's_gap": 94, "G₀W₀'s_level_above_its_valence_band_eV": 11.2, "as_percent_of_its_gap": 89, "steps": [{"from_charge": 0, "to_charge": -1, "change_in_a_larger_supercell_eV": -0.01}]}}}}, "HSE06": {"method": {"name": "HSE06 supercell at one k-point, with the atoms relaxed from where r²SCAN left them after a search in PBEsol, and also from where the other hybrid did, and corrected for its size, with r²SCAN's changes of energy in a larger supercell of 192 atoms", "program": "Our DFT code, after the semilocal runs in VASP 6.6.1, with our own scripts for the search, the relaxations and the size correction", "known_error": "As it's run here, against 18 measured levels of s and p elements on a site (13 in Si or Ge), this method was 0.08 eV off on average, or 9% of the gap (36% at worst), and mostly too high, where guessing mid-gap is 32% off. That passed our mark. The tests of the method as it's run here weren't blind: the calculation, and our rules for which values count, were refined after results on those cases had been seen, though nothing was fitted to them."}, "values": {"host_band_gap_eV": 9.47, "stable_charges": [2, 0, -1], "transition_levels": [{"charges": "+2/0", "above_valence_band_eV": 4.52, "below_conduction_band_eV": 4.95}, {"charges": "0/-1", "above_valence_band_eV": 8.92, "below_conduction_band_eV": 0.55}]}}, "DD-RSH-CAM": {"method": {"name": "DD-RSH-CAM supercell at one k-point, with the atoms relaxed from where r²SCAN left them after a search in PBEsol, and also from where the other hybrid did, and corrected for its size, with r²SCAN's changes of energy in a larger supercell of 192 atoms", "program": "Our DFT code, after the semilocal runs in VASP 6.6.1, with our own scripts for the search, the relaxations and the size correction", "known_error": "As it's run here, against 16 measured levels of s and p elements on a site (13 in Si or Ge), this method was 0.10 eV off on average, or 10% of the gap (42% at worst), and mostly too high, where guessing mid-gap is 31% off. That passed our mark. It gave no value for 2 more. The tests of the method as it's run here weren't blind: the calculation, and our rules for which values count, were refined after results on those cases had been seen, though nothing was fitted to them."}, "values": {"host_band_gap_eV": 14.21, "stable_charges": [2, 0, -1, -2], "transition_levels": [{"charges": "+2/0", "above_valence_band_eV": 8.26, "below_conduction_band_eV": 5.96}, {"charges": "0/-1", "above_valence_band_eV": 11.9, "below_conduction_band_eV": 2.31}, {"charges": "-1/-2", "above_valence_band_eV": 13.02, "below_conduction_band_eV": 1.19}], "capture_of_a_carrier": {"charge_before": -1, "captures": "hole", "zero_phonon_line_eV": 11.9, "mean_phonon_energy_meV": 45, "huang_rhys_factor": 50.0, "classical_barrier_to_nonradiative_capture_eV": 10.29, "emission_peak_if_radiative_eV": 9.64, "emission_width_at_300_K_eV": 0.9}}}}, "formation_energy_from_the_elements_in_mid_gap": {"about": "The guest comes from its element at 0 K, and any atom that it replaces returns to its own, so no compound limits their chemical potentials. The Fermi level is in the middle of HSE06's gap, and each method has its own lowest charge there. The elements have r²SCAN's structures and magnetic orders in each method, but for weak moments and moves worth under 0.05 eV, and any change that r²SCAN found in a larger supercell is added in each. Unless it's noted otherwise, the r²SCAN and rev-vdW-DF2 values are VASP's, shifted by our DFT code's difference from it on single points in r²SCAN. The HSE06 value comes from the same code and supercells as its levels, with no dispersion forces. The rev-vdW-DF2 value comes from single points in VASP on r²SCAN's structures and spins, at each charge within 0.5 eV of the lowest in r²SCAN. HSE06's and rev-vdW-DF2's formation energies haven't been checked against measurements.", "r²SCAN": {"program": "VASP, shifted towards our DFT code", "charge": 0, "energy_eV": 6.24}, "HSE06": {"program": "our DFT code", "charge": 0, "energy_eV": 6.03, "by_charge_with_fermi_level_at_valence_band_top_eV": {"+2": -3.01, "0": 6.03, "−1": 14.95}}, "rev-vdW-DF2": {"program": "VASP, shifted towards our DFT code", "charge": 0, "energy_eV": 5.61}, "agreement": {"on_the_sign": "they agree", "spread_eV": 0.63, "spread_as_percent_of_the_mean_size": 11}}, "explaining_quantities": {"about": "These are for the first supercell, and the charges that came out stable, except those whose energy is only an estimate. Each functional relaxes from the last one's structure, and stops once it's predicted to gain under 8 meV more (16 in r²SCAN, after its first step), so distances may be a few hundredths of an Å off its own minimum, or still the last one's. One k-point can split bonds that should be equal, by as much as 6% for a soft centre in a narrow gap, and so a splitting of that size doesn't show a real distortion. A guest's move off its site may be false too. Orbitals are Kohn–Sham ones at the supercell's one k-point, which misses the band edges, and count from that functional's own valence-band top with no correction for the cell's charge, so they aren't transition levels. The nearest atoms needn't all be bonded.", "host_band_edges_on_r²SCAN's_structure_with_the_mean_potentials_aligned": {"r²SCAN": {"valence_band_top_eV": 0.0, "conduction_band_bottom_eV": 8.05}, "HSE06": {"valence_band_top_eV": -1.13, "conduction_band_bottom_eV": 8.34}}, "host_static_permittivity_in_r²SCAN_principal_values": [4.6, 5.4, 5.4], "r²SCAN": {"moments_and_shares": "within VASP's atomic spheres", "nearest_atoms_of_the_replaced_atom_Å": {"F": [1.98, 1.98, 1.99, 1.99, 1.99, 1.99]}, "by_charge": {"+2": {"nearest_atoms_Å": {"F": [1.81, 1.81, 1.81, 1.81, 1.81, 1.81]}, "guest_off_its_site_Å": 0.0, "largest_move_of_a_host_atom_Å": 0.19, "the_cell's_moment_μB": 0, "highest_filled_orbital": {"eV": -0.21, "percent_on_the_guest": 0}, "lowest_empty_orbital": {"eV": 6.04, "percent_on_the_guest": 47}}, "0": {"no_atom_moved_in_this_functional": true, "nearest_atoms_Å": {"F": [2.13, 2.14, 2.19, 2.19, 2.19, 2.19]}, "guest_off_its_site_Å": 0.01, "largest_move_of_a_host_atom_Å": 0.21, "the_cell's_moment_μB": 0, "highest_filled_orbital": {"eV": 2.76, "percent_on_the_guest": 43}, "lowest_empty_orbital": {"eV": 8.26, "percent_on_the_guest": 65}}, "-1": {"nearest_atoms_Å": {"F": [2.18, 2.19, 2.29, 2.29, 2.61, 2.63]}, "guest_off_its_site_Å": 0.02, "largest_move_of_a_host_atom_Å": 0.71, "the_cell's_moment_μB": 1, "moment_on_the_guest_μB": 0.4, "highest_filled_orbital": {"eV": 6.7, "percent_on_the_guest": 72}, "lowest_empty_orbital": {"eV": 8.33, "percent_on_the_guest": 59}}}}, "HSE06": {"moments_and_shares": "Hirshfeld's and Voronoi's, in our DFT code", "nearest_atoms_of_the_replaced_atom_Å": {"F": [1.98, 1.98, 1.99, 1.99, 1.99, 1.99]}, "by_charge": {"+2": {"nearest_atoms_Å": {"F": [1.8, 1.8, 1.8, 1.8, 1.8, 1.81]}, "guest_off_its_site_Å": 0.0, "largest_move_of_a_host_atom_Å": 0.2, "the_cell's_moment_μB": 0, "highest_filled_orbital": {"eV": -0.21, "percent_on_the_guest": 0}, "lowest_empty_orbital": {"eV": 8.02, "percent_on_the_guest": 32}}, "0": {"no_atom_moved_in_this_functional": true, "nearest_atoms_Å": {"F": [2.13, 2.14, 2.19, 2.19, 2.19, 2.19]}, "guest_off_its_site_Å": 0.01, "largest_move_of_a_host_atom_Å": 0.21, "the_cell's_moment_μB": 0, "highest_filled_orbital": {"eV": 3.3, "percent_on_the_guest": 40}, "lowest_empty_orbital": {"eV": 9.79, "percent_on_the_guest": 43}}, "-1": {"nearest_atoms_Å": {"F": [2.17, 2.18, 2.27, 2.27, 2.6, 2.62]}, "guest_off_its_site_Å": 0.02, "largest_move_of_a_host_atom_Å": 0.68, "the_cell's_moment_μB": 1, "moment_on_the_guest_μB": 0.64, "highest_filled_orbital": {"eV": 7.55, "percent_on_the_guest": 58}, "lowest_empty_orbital": {"eV": 9.87, "percent_on_the_guest": 37}}}}, "DD-RSH-CAM": {"moments_and_shares": "Hirshfeld's and Voronoi's, in our DFT code", "nearest_atoms_of_the_replaced_atom_Å": {"F": [1.99, 1.99, 1.99, 1.99, 1.99, 1.99]}, "by_charge": {"+2": {"nearest_atoms_Å": {"F": [1.77, 1.78, 1.78, 1.78, 1.78, 1.78]}, "guest_off_its_site_Å": 0.0, "largest_move_of_a_host_atom_Å": 0.22, "the_cell's_moment_μB": 0, "highest_filled_orbital": {"eV": -0.2, "percent_on_the_guest": 0}, "lowest_empty_orbital": {"eV": 13.74, "percent_on_the_guest": 22}}, "0": {"nearest_atoms_Å": {"F": [2.16, 2.17, 2.21, 2.22, 2.22, 2.22]}, "guest_off_its_site_Å": 0.0, "largest_move_of_a_host_atom_Å": 0.25, "the_cell's_moment_μB": 0, "highest_filled_orbital": {"eV": 4.34, "percent_on_the_guest": 46}, "lowest_empty_orbital": {"eV": 14.12, "percent_on_the_guest": 48}}, "-1": {"nearest_atoms_Å": {"F": [2.21, 2.21, 2.27, 2.28, 2.65, 2.68]}, "guest_off_its_site_Å": 0.02, "largest_move_of_a_host_atom_Å": 0.7, "the_cell's_moment_μB": 1, "moment_on_the_guest_μB": 0.67, "highest_filled_orbital": {"eV": 9.01, "percent_on_the_guest": 62}, "lowest_empty_orbital": {"eV": 14.47, "percent_on_the_guest": 45}}, "-2": {"nearest_atoms_Å": {"F": [2.25, 2.26, 2.34, 2.36], "Mg": [3.05, 3.09]}, "guest_off_its_site_Å": 0.03, "largest_move_of_a_host_atom_Å": 1.18, "the_cell's_moment_μB": 0, "highest_filled_orbital": {"eV": 9.65, "percent_on_the_guest": 59}, "lowest_empty_orbital": {"eV": 14.87, "percent_on_the_guest": 27}}}}}, "structure": {"host": {"relaxed_in": "r²SCAN", "relaxed_by": "our DFT code", "cell": {"a": 4.619, "c": 3.045}, "sites": [["Mg", "2a", 0, 0, 0], ["F", "4f", 0.303, 0.303, 0]], "starting_structure": "a measured one from the Crystallography Open Database"}, "defect_in_r²SCAN": {"supercell_vectors_Å": [[9.239, 0.0, -3.045], [0.0, 4.619, -9.134], [4.619, 9.239, 0.0]], "the_16_nearest_atoms_from_the_guest_by_charge_Å": {"+2": [["F", -1.28, -1.27, 0.0], ["F", 0.86, -0.85, 1.35], ["F", 0.85, -0.85, -1.35], ["F", -0.85, 0.86, 1.35], ["F", -0.85, 0.86, -1.35], ["F", 1.28, 1.28, 0.0], ["Mg", 0.0, 0.0, 3.15], ["Mg", 0.0, 0.01, -3.15], ["F", 1.39, -3.19, -0.01], ["F", -1.39, 3.2, 0.01], ["F", 3.22, -1.4, -0.01], ["F", -3.21, 1.4, 0.01], ["F", -1.38, -1.37, -3.0], ["F", 1.38, 1.38, 3.0], ["F", -1.39, -1.37, 3.01], ["F", 1.39, 1.38, -3.01]], "0": [["F", -1.51, -1.5, 0.0], ["F", 1.52, 1.5, 0.0], ["F", 0.96, -0.97, 1.71], ["F", 0.97, -0.97, -1.71], ["F", -0.98, 0.95, 1.72], ["F", -0.97, 0.95, -1.72], ["Mg", 0.01, -0.01, -3.12], ["Mg", 0.0, -0.01, 3.12], ["F", -1.38, 3.17, 0.0], ["F", 1.4, -3.18, 0.0], ["F", -3.2, 1.38, 0.0], ["F", 3.2, -1.38, 0.0], ["F", 1.41, 1.41, 3.04], ["Mg", -2.35, 2.32, -1.54], ["F", 1.42, 1.4, -3.04], ["F", -1.41, -1.42, -3.05]], "-1": [["F", -1.47, -1.61, 0.04], ["F", 1.51, 1.59, -0.03], ["F", -0.91, 0.99, 1.85], ["F", 0.94, -1.01, -1.83], ["F", -0.85, 1.29, -2.11], ["F", 0.91, -1.28, 2.11], ["Mg", 0.03, 0.02, -3.16], ["Mg", 0.02, -0.04, 3.18], ["F", -3.18, 1.39, 0.01], ["F", 3.22, -1.41, 0.01], ["F", -1.41, 3.23, 0.02], ["F", 1.45, -3.24, 0.0], ["Mg", -2.3, 2.3, 1.55], ["Mg", -2.3, 2.33, -1.54], ["Mg", 2.33, -2.32, -1.53], ["Mg", -2.32, -2.35, -1.53]]}}}, "notes": {"on all the methods": ["Charges from +2 to −2 were calculated, in a supercell of 78 atoms whose images lie 9.7 Å apart. There, at one mean-value k-point, away from Γ, VASP relaxed 64 defect structures with PBEsol, and then, with r²SCAN, the best at each charge that the defect held. A relaxation stops, often at its first step in the second functional, once it is predicted to gain under 4 meV more in the first or 8 meV in the second (16 after its first step), and that gain is counted. One that runs out of steps may have up to 50 meV left. The size correction (after Kumagai and Oba) uses a static permittivity of 4.6 to 5.4 by axis. Of the structures in PBEsol, 36 began from random distortions, at charges of +2, +1, 0, −1 and −2. Where PBEsol left other forms near the best there, the lowest few were relaxed in r²SCAN too. Last, eight in PBEsol began from the best structure of a nearby charge. That stage found no clearly lower state that is counted.", "Only the nearest neighbours are listed, so longer bonds may be left out.", "Every value leaves out spin–orbit coupling, which in r²SCAN hardly changes the host's gap.", "The host was relaxed with its symmetry kept. On a coarser k-mesh that both codes took, VASP's gap with the supercell's PAW files differs from our DFT code's in HSE06 by −0.035 eV (−0.4%), and in DD-RSH-CAM by −0.087 eV (−0.6%). The conduction-band bottom is set by our DFT code's gap, so depths below it from VASP's cells would change by as much against VASP's own.", "DD-RSH-CAM's share of exact exchange comes from the electronic permittivity in r²SCAN, and wasn't made self-consistent. Fitted to the screening in the random-phase approximation on r²SCAN's bands, its inverse range is 1.53 Å⁻¹.", "The search can still miss a lower structure. In 91 settled defects of a random sample, twelve further random starting structures at each charge that they held lowered the least energy at some Fermi level by over 0.1 eV in 11, in r²SCAN's first supercell. The median of those falls was 0.4 eV (17% of the gap), and the largest 1.9 eV. Counting unstable charges too, 27 of 424 states fell by over 0.1 eV. This record's values include no such further random structures.", "To scale any error here, 0.1 eV is 1.1% of this crystal's gap in HSE06. The tests and other runs of ours that the methods' notes cite mostly used earlier builds of the programs."], "on r²SCAN": ["Aligned by the mean electrostatic potential, HSE06's valence-band top lies 1.13 eV below r²SCAN's, and its conduction-band bottom 0.29 eV above r²SCAN's, whose gap is 8.05 eV with the supercell's settings. Unless it is said below, a deep level stays put while those edges move, so its depth changes by that edge's shift.", "With r²SCAN, VASP also relaxed the states that are stable or nearly so in a larger supercell, of 192 atoms whose images lie 13.1 Å apart, and corrected them likewise. That changed their energies by +0.15 eV at +2, +0.04 eV at +1, −0.01 eV at 0, −0.01 eV at −1 and +0.07 eV at −2. The results include those changes, while the structures and the relaxation that follows a capture are the first cell's. Any other charge takes the change of the nearest one that was repeated. Counting from the valence-band top, the first cell alone gave (+2/0) at 4.40 eV; (0/−1) at 8.86 eV.", "The level (+2/0) takes more than one electron at once (negative U), and there the charge +1 lies 0.21 eV higher.", "At a charge of +2, it has 6 F at 1.81 Å, where Mg had 6 F at 1.99 Å. At a charge of 0, it has 6 F at 2.13 to 2.19 Å, where Mg had 6 F at 1.99 Å. At a charge of −1, with one unpaired electron and 75% of the atoms' spin on one Ge, it has 6 F at 2.18 to 2.63 Å, where Mg had 6 F at 1.99 Å, and 2 F atoms have moved 0.7 Å away from the defect's site.", "At a charge of −2 it or the atoms near it can rearrange, but the best such structure that was found misses being stable by 0.23 eV where it comes nearest: it has 4 F at 2.21 to 2.32 Å, where Mg had 6 F at 1.99 Å (of which 2 F are now 3.04 Å away), and 2 F atoms have moved 1.2 to 1.3 Å away from the defect's site.", "Of that relaxation, 0.62 eV is the correction for the cell's size, mostly for the ions' polarisation beyond it. The motion and its forces are only those within the cell. By the forces that set off that motion, the phonons' mean energy is 65 meV, and so the Huang–Rhys factor is 45. The two states' parabolas cross 0.34 eV up, which is the classical barrier to capture without light. Any error in HSE06's gap passes into these energies. That isn't among the levels above, since the state at a charge of +1 misses being stable by 0.21 eV where it comes nearest. In that state, with one unpaired electron and 47% of the atoms' spin on one Ge, it has 6 F at 1.99 to 2.01 Å, where Mg had 6 F at 1.99 Å. Stiff modes rule the phonons' mean energy, so the Huang–Rhys factor is a lower bound. In our tests of an earlier version of this method in GaN, emission peaks were 0.15 to 0.9 eV too low, or 4 to 26% of its gap.", "F₂ is taken as no richer than at 1000 K and 1 bar, and all else is at 0 K. With the Fermi level less than 3.55 eV above the valence-band top its energy is below zero, so it would form until it had pushed the Fermi level back.", "The size correction reaches 1.7 eV in the first supercell, so the energy at a charge of +2 is less sure. HSE06 often makes so wide a gap too narrow, by a few tenths of an eV or, in the widest, by over 2 eV, so levels may lie further from one edge or both than is given, and one just inside the true gap may be missed. The edges' error also passes into the formation energies of charged states, and of those with a shallow or localised carrier.", "The chemical potentials rest on energies at 0 K in r²SCAN, by our DFT code, of the elements, the host and any competing phases, each relaxed within its symmetry and searched for lower magnetic states in small cells. Those phases were picked from lists of known and predicted crystals by earlier calculations and learned potentials' estimates, so one may have been missed. Unmeasured cells that seem to be only the host with a little of the guest weren't counted.", "The potentials depend on a compound of which our lists have no measured structure. If it isn't really so stable, the defect would usually cost less."], "on HSE06": ["Our DFT code then relaxed the perfect cell and seven of the defect's structures in HSE06, on the same lattice. The perfect cell's atoms hardly moved. The valence-band top and the gap of 9.47 eV are HSE06's by our DFT code for the crystal's own cell, whose atoms were relaxed likewise, but on a k-mesh and with its symmetry kept. That hardly changed the gap.", "At each structure's end our DFT code searched for a lower electronic state, with the net spin free. The atoms were held in that search, so it can miss a state that is lower only once they have moved. For the states that count it found none more than 0.03 eV lower.", "At a charge of −2 the defect was also relaxed from the structure and spin that it has in DD-RSH-CAM, which gave no clearly lower state that it holds tightly. At a charge of −1 the defect was also relaxed from the structure and spin that it has in DD-RSH-CAM, which gave no clearly lower state that it holds tightly.", "With r²SCAN, VASP also relaxed the states that are stable or nearly so in a larger supercell, of 192 atoms whose images lie 13.1 Å apart, and corrected them likewise. That changed their energies by +0.15 eV at +2, +0.04 eV at +1, −0.01 eV at 0, −0.01 eV at −1 and +0.07 eV at −2. HSE06 wasn't run in that cell, and its energies at those charges are given the same changes. Any other charge takes the change of the nearest one that was repeated.", "As the Fermi level rises through the gap, the defect's charge goes from +2 to 0, then −1. (+2/0) lies 4.52 eV above the valence-band top and 4.95 eV below the conduction-band bottom. It takes more than one electron at once (negative U), and there the charge +1 lies 0.39 eV higher. (0/−1) lies 8.92 eV above the valence-band top and 0.55 eV below the conduction-band bottom.", "Counting from the valence-band top, the study from r²SCAN's energies, in the same gap, has (+2/0) at 4.32 eV; (0/−1) at 8.86 eV.", "At a charge of +2, it has 6 F at 1.80 Å, where Mg had 6 F at 1.99 Å. At a charge of 0, it has 6 F at 2.13 to 2.19 Å, where Mg had 6 F at 1.99 Å. At a charge of −1, with one unpaired electron and 64% of the atoms' spin on one Ge, it has 6 F at 2.17 to 2.62 Å, where Mg had 6 F at 1.99 Å.", "At a charge of −2 it can rearrange, but the best such structure that was found misses being stable by 0.25 eV where it comes nearest: it has 4 F at 2.20 to 2.31 Å, where Mg had 6 F at 1.99 Å (of which 2 F are now 3.04 Å away), and 2 F atoms have moved 1.2 Å away from the defect's site.", "The defect's own relaxation in HSE06 gained 0.01 eV at +2, 0.01 eV at +1, 0.00 eV at 0, 0.02 eV at −1 and 0.02 eV at −2.", "The following capture's numbers are only for information, and aren't settled, since one of its two states isn't counted as stable. At a charge of +1 the defect can capture a hole from the valence-band top, which frees 4.91 eV. The atoms then move, by 2.3 amu^½ Å in mass-weighted distance, and give 2.88 eV to phonons, so the emission peaks at 2.03 eV. Of that relaxation, 0.75 eV is the correction for the cell's size, mostly for the ions' polarisation beyond it. The motion and its forces are only those within the cell. By the forces that set off that motion, the phonons' mean energy is 59 meV, and so the Huang–Rhys factor is 49. That makes the band 0.97 eV wide at half its height in the cold, and 1.08 eV at 300 K. The two states' parabolas cross 0.36 eV up, which is the classical barrier to capture without light. Any error in HSE06's gap passes into these energies. This capture is at the level (+2/+1), 4.91 eV above the valence-band top and 4.56 eV below the conduction-band bottom. That isn't among the levels above, since the state at a charge of +1 misses being stable by 0.39 eV where it comes nearest. In that state, with one unpaired electron and 42% of the atoms' spin on one Ge, it has 6 F at 1.98 Å, where Mg had 6 F at 1.99 Å.", "HSE06 often makes so wide a gap too narrow, by a few tenths of an eV or, in the widest, by over 2 eV, so levels may lie further from one edge or both than is given, and one just inside the true gap may be missed."], "on DD-RSH-CAM": ["Our DFT code then relaxed the perfect cell and seven of the defect's structures in DD-RSH-CAM, on the same lattice. The perfect cell's atoms moved by up to 0.01 Å, which gained 0.03 eV, and the defect's structures were given the same moves beforehand. The valence-band top and the gap of 14.21 eV are DD-RSH-CAM's by our DFT code for the crystal's own cell, whose atoms were relaxed likewise, but on a k-mesh and with its symmetry kept. That widened the gap by 0.01 eV. DD-RSH-CAM's share of exact exchange falls from 100% at short range to 51% at long range, which is the inverse of the crystal's electronic permittivity, and is half way between at 0.3 Å.", "At each structure's end our DFT code searched for a lower electronic state, with the net spin free. The atoms were held in that search, so it can miss a state that is lower only once they have moved. For the states that count it found none more than 0.03 eV lower.", "At a charge of −2 the defect was also relaxed from the structure and spin that it has in HSE06, which gave no clearly lower state that it holds tightly. At a charge of −1 the defect was also relaxed from the structure and spin that it has in HSE06, which gave no clearly lower state that it holds tightly.", "With r²SCAN, VASP also relaxed the states that are stable or nearly so in a larger supercell, of 192 atoms whose images lie 13.1 Å apart, and corrected them likewise. That changed their energies by +0.15 eV at +2, +0.04 eV at +1, −0.01 eV at 0, −0.01 eV at −1 and +0.07 eV at −2. DD-RSH-CAM wasn't run in that cell, and its energies at those charges are given the same changes. Any other charge takes the change of the nearest one that was repeated.", "As the Fermi level rises through the gap, the defect's charge goes from +2 to 0, then −1, then −2. (+2/0) lies 8.26 eV above the valence-band top and 5.96 eV below the conduction-band bottom. It takes more than one electron at once (negative U), and there the charge +1 lies 0.80 eV higher. (0/−1) lies 11.90 eV above the valence-band top and 2.31 eV below the conduction-band bottom. (−1/−2) lies 13.02 eV above the valence-band top and 1.19 eV below the conduction-band bottom.", "Counting from the valence-band top, the study from r²SCAN's energies, in HSE06's gap of 9.5 eV, has (+2/0) at 4.32 eV; (0/−1) at 8.86 eV. That puts (+2/0) 5.15 eV and (0/−1) 0.61 eV below HSE06's conduction-band bottom.", "At a charge of +2, it has 6 F at 1.78 Å, where Mg had 6 F at 1.99 Å. At a charge of 0, it has 6 F at 2.16 to 2.22 Å, where Mg had 6 F at 1.99 Å. At a charge of −1, with one unpaired electron and 67% of the atoms' spin on one Ge, it has 6 F at 2.21 to 2.68 Å, where Mg had 6 F at 1.99 Å, and 2 F atoms have moved 0.7 Å away from the defect's site. At a charge of −2, it has 4 F at 2.25 to 2.36 Å, where Mg had 6 F at 1.99 Å (of which 2 F are now 3.12 Å away), and 2 F atoms have moved 1.2 Å away from the defect's site.", "The defect's own relaxation in DD-RSH-CAM gained 0.13 eV at +2, 0.05 eV at +1, 0.02 eV at 0, 0.08 eV at −1 and 0.22 eV at −2.", "At a charge of −1 the defect can capture a hole from the valence-band top, which frees 11.90 eV. The atoms then move, by 3.4 amu^½ Å in mass-weighted distance, and give 2.26 eV to phonons, so the emission peaks at 9.64 eV. Of that relaxation, 0.68 eV is the correction for the cell's size, mostly for the ions' polarisation beyond it. The motion and its forces are only those within the cell. By the forces that set off that motion, the phonons' mean energy is 45 meV, and so the Huang–Rhys factor is 50. That makes the band 0.75 eV wide at half its height in the cold, and 0.90 eV at 300 K. The two states' parabolas cross 10.3 eV up, which is the classical barrier to capture without light. Any error in DD-RSH-CAM's gap passes into these energies. Stiff modes rule the phonons' mean energy, so the Huang–Rhys factor is a lower bound. This hybrid's light, as it's calculated here, wasn't checked against measurement.", "In our tests on seven alkali halides, DD-RSH-CAM's gap was within 0.45 eV of the measured one in five, and 0.8 and 1.3 eV too wide in the two fluorides. So this gap may be too wide, and levels may lie nearer one edge or both than is given."]}, "run_times": ["HSE06 single point, with a search for lower states, in our DFT code, 2 runs (78 atoms): 120 to 225 s each on 8 vCPUs (AMD EPYC).", "HSE06 relaxation, with a search for lower states, in our DFT code, 8 runs (78 atoms): 119 to 811 s each on 8 vCPUs (AMD EPYC, Intel Xeon).", "HSE06 band edges of the host in our DFT code (6 atoms): 5 s on 16 vCPUs (AMD EPYC).", "HSE06 relaxation of the host's own cell in our DFT code (6 atoms): 10 s on 8 vCPUs (AMD EPYC).", "HSE06 band edges of the host in our DFT code (6 atoms): 11 s on 8 vCPUs (AMD EPYC).", "DD-RSH-CAM single point, with a search for lower states, in our DFT code, 2 runs (78 atoms): 185 to 546 s each on 8 vCPUs (AMD EPYC).", "DD-RSH-CAM relaxation, with a search for lower states, in our DFT code, 9 runs (78 atoms): 270 to 1,653 s each on 8 vCPUs (AMD EPYC, Intel Xeon).", "DD-RSH-CAM band edges of the host in our DFT code (6 atoms): 10 s on 16 vCPUs (AMD EPYC).", "DD-RSH-CAM relaxation of the host's own cell in our DFT code (6 atoms): 80 s on 8 vCPUs (Intel Xeon).", "DD-RSH-CAM band edges of the host in our DFT code (6 atoms): 14 s on 8 vCPUs (AMD EPYC).", "HSE06 single point of a reference in our DFT code, 2 runs (2 atoms): 20 to 24 s each on 8 vCPUs (AMD EPYC).", "r²SCAN single point, with a search for lower states, in our DFT code, 4 runs (78 atoms): 30 to 86 s each on 8 vCPUs (AMD EPYC, Intel Xeon).", "r²SCAN single point of a reference in our DFT code, 2 runs (2 atoms): 4 s each on 8 vCPUs (AMD EPYC).", "G₀W₀ of the host in our DFT code (6 atoms): 6 s on 16 vCPUs (AMD EPYC).", "G₀W₀ of a doped supercell in our DFT code, 2 runs (78 atoms): 83 to 300 s each on 16 vCPUs (Intel Xeon)."]}